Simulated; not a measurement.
{"formula": "AgZnPO4", "space_group": "P2_1/c", "property": "phonon spectrum", "method": {"name": "harmonic phonons by finite displacements in r²SCAN", "program": "The DFT code for the forces and phonopy 4.13 for the interpolation, with our own scripts for the force constants and sums", "known_error": "In our tests of r²SCAN on insulators without moments, the highest optical frequency at Γ, without any longitudinal shift, was typically 1.3% from the measured one (91 crystals) and the entropy at 298 K 1.2% (62), with nine in ten within about 6 and 4%, but one soft polar mode was 30% too low."}, "notes": ["The force constants are from frozen waves at 10 distinct wavevectors, on a superlattice that is at least 14 Å across.", "The LO–TO splitting is from Born charges and ε∞ found by perturbation theory with r²SCAN.", "The optical frequencies at Γ are without the shift of the longitudinal modes.", "The sums over the modes are given whether or not the crystal survives to each temperature, and leave out anharmonicity and thermal expansion.", "An instability between the calculated wavevectors could be missed, as could a weak one to a uniform strain.", "The Debye temperature is that of a Debye spectrum with the same mean frequency, and can lie far from the usual one, which rests on the sound waves.", "The dispersion's lines are in the reciprocal axes of the conventional cell, and run from Γ up to the wave that doubles the primitive cell. A point with * is interpolated, which is least sure for the lowest branches, and can make a real mode imaginary. At ζ = 0 the longitudinal modes have their shift for that direction.", "Wavevectors q are in the reciprocal axes of the conventional cell.", "The remaining notes are on the crystal's structure and ground state.", "r²SCAN puts Cu's and Ag's filled d levels too high, so such a compound's gap is typically 0.8 to 1.5 eV too narrow, and can close."], "structure": {"cell": {"a": 5.119, "b": 10.447, "c": 8.871, "beta": 124.08}, "sites": [["Ag", "4e", 0.1705, 0.1058, 0.4843], ["Zn", "4e", 0.3429, 0.6579, 0.5262], ["P", "4e", 0.3853, 0.1059, 0.2066], ["O", "4e", 0.0709, 0.1221, 0.1905], ["O", "4e", 0.3509, 0.671, 0.1155], ["O", "4e", 0.351, 0.1645, 0.0377], ["O", "4e", 0.4771, 0.5371, 0.7237]], "relaxed_in": "r²SCAN", "starting_structure": "a measured one from the Crystallography Open Database"}, "values": {"has_imaginary_modes": false, "highest_frequency_cm-1": 1109, "optical_frequencies_at_gamma_cm-1": [37, 55, 57, 59, 60, 68, 68, 70, 74, 74, 81, 81, 88, 93, 100, 103, 107, 109, 118, 128, 130, 138, 146, 152, 153, 163, 178, 179, 180, 191, 197, 206, 213, 259, 260, 261, 275, 334, 337, 340, 342, 356, 358, 360, 364, 389, 391, 398, 405, 502, 506, 508, 510, 528, 530, 536, 536, 576, 577, 580, 583, 625, 626, 638, 653, 959, 959, 961, 963, 988, 995, 1001, 1012, 1012, 1024, 1029, 1029, 1035, 1083, 1084, 1090], "highest_longitudinal_frequency_at_gamma_cm-1": 1109, "frequencies_at_zone_boundary_cm-1": {"q = (0, 1/2, 0)": [26, 26, 38, 38, 52, 52, 56, 56, 68, 68, 72, 72, 83, 83, 88, 88, 102, 102, 110, 110, 115, 115, 124, 124, 132, 132, 152, 152, 174, 174, 183, 183, 199, 199, 217, 217, 259, 259, 271, 271, 336, 336, 342, 342, 357, 357, 362, 362, 394, 394, 406, 406, 504, 504, 509, 509, 531, 531, 538, 538, 578, 578, 582, 582, 627, 627, 647, 647, 959, 959, 963, 963, 995, 995, 1012, 1012, 1025, 1025, 1031, 1031, 1064, 1064, 1102, 1102], "q = (0, 0, 1/2)": [33, 33, 46, 46, 50, 50, 68, 68, 78, 78, 80, 80, 85, 85, 88, 88, 95, 95, 109, 109, 115, 115, 126, 126, 143, 143, 150, 150, 158, 158, 180, 180, 189, 189, 203, 203, 258, 258, 270, 270, 338, 338, 354, 354, 358, 358, 360, 360, 390, 390, 401, 401, 505, 505, 508, 508, 530, 530, 538, 538, 578, 578, 583, 583, 632, 632, 652, 652, 960, 960, 961, 961, 990, 990, 1010, 1010, 1016, 1016, 1025, 1025, 1082, 1082, 1100, 1100], "q = (0, 1/2, 1/2)": [35, 35, 47, 47, 52, 52, 66, 66, 68, 68, 80, 80, 90, 90, 93, 93, 105, 105, 105, 105, 119, 119, 133, 133, 138, 138, 142, 142, 165, 165, 174, 174, 190, 190, 203, 203, 260, 260, 268, 268, 345, 345, 346, 346, 358, 358, 360, 360, 396, 396, 397, 397, 505, 505, 508, 508, 534, 534, 536, 536, 577, 577, 583, 583, 635, 635, 648, 648, 960, 960, 961, 961, 992, 992, 1009, 1009, 1017, 1017, 1026, 1026, 1072, 1072, 1106, 1106], "q = (1/2, 0, 1/2)": [42, 42, 50, 50, 51, 51, 62, 62, 75, 75, 76, 76, 88, 88, 92, 92, 105, 105, 110, 110, 119, 119, 128, 128, 142, 142, 154, 154, 156, 156, 178, 178, 189, 189, 203, 203, 262, 262, 279, 279, 336, 336, 339, 339, 362, 362, 368, 368, 386, 386, 393, 393, 506, 506, 508, 508, 529, 529, 543, 543, 585, 585, 589, 589, 628, 628, 637, 637, 959, 959, 961, 961, 990, 990, 1013, 1013, 1031, 1031, 1042, 1042, 1079, 1079, 1094, 1094], "q = (1/2, 0, 0)": [45, 47, 50, 52, 52, 53, 59, 61, 65, 77, 79, 81, 86, 93, 94, 95, 104, 104, 106, 108, 113, 124, 126, 134, 135, 136, 155, 157, 165, 165, 173, 177, 188, 194, 196, 197, 263, 263, 266, 279, 328, 338, 338, 344, 358, 365, 368, 371, 381, 390, 392, 393, 505, 506, 507, 511, 527, 536, 540, 541, 585, 587, 589, 592, 626, 631, 632, 642, 960, 960, 960, 961, 991, 992, 1010, 1011, 1026, 1034, 1038, 1055, 1071, 1076, 1083, 1100], "q = (1/2, 1/2, 1/2)": [46, 46, 49, 49, 52, 52, 69, 69, 77, 77, 83, 83, 84, 84, 94, 94, 103, 103, 112, 112, 120, 120, 122, 122, 143, 143, 156, 156, 159, 159, 174, 174, 187, 187, 202, 202, 270, 270, 271, 271, 336, 336, 340, 340, 363, 363, 368, 368, 389, 389, 390, 390, 506, 506, 508, 508, 529, 529, 542, 542, 585, 585, 589, 589, 632, 632, 633, 633, 959, 959, 961, 961, 995, 995, 1009, 1009, 1029, 1029, 1044, 1044, 1079, 1079, 1094, 1094], "q = (1/2, 1/2, 0)": [50, 50, 52, 52, 53, 53, 65, 65, 71, 71, 83, 83, 92, 92, 96, 96, 102, 102, 105, 105, 121, 121, 124, 124, 145, 145, 152, 152, 160, 160, 178, 178, 184, 184, 200, 200, 263, 263, 271, 271, 332, 332, 343, 343, 361, 361, 370, 370, 386, 386, 392, 392, 506, 506, 509, 509, 530, 530, 542, 542, 586, 586, 591, 591, 629, 629, 637, 637, 960, 960, 960, 960, 999, 999, 1006, 1006, 1024, 1024, 1050, 1050, 1072, 1072, 1093, 1093]}, "dispersion_cm-1": {"(ζ, 0, 0)": {"ζ = 0": [0, 0, 0, 37, 55, 57, 59, 60, 68, 68, 70, 74, 74, 81, 88, 88, 93, 100, 103, 107, 109, 119, 128, 130, 138, 146, 152, 153, 163, 178, 179, 180, 192, 197, 207, 213, 260, 261, 275, 298, 334, 337, 340, 347, 358, 358, 360, 364, 389, 391, 398, 406, 505, 506, 508, 510, 528, 531, 536, 536, 576, 579, 580, 583, 625, 638, 645, 653, 959, 959, 961, 963, 988, 995, 1012, 1012, 1024, 1028, 1029, 1035, 1070, 1083, 1084, 1104], "ζ = 1/4*": [36, 37, 44, 52, 52, 54, 58, 66, 71, 73, 77, 81, 82, 85, 89, 95, 97, 98, 106, 112, 118, 122, 126, 130, 135, 139, 139, 154, 162, 167, 177, 184, 193, 195, 198, 203, 260, 264, 269, 289, 333, 335, 340, 346, 355, 364, 365, 367, 385, 390, 394, 399, 503, 506, 507, 508, 528, 535, 538, 541, 582, 583, 584, 584, 629, 632, 644, 645, 959, 960, 960, 962, 989, 992, 1012, 1012, 1021, 1035, 1040, 1041, 1072, 1084, 1090, 1093], "ζ = 1/2": [45, 47, 50, 52, 52, 53, 59, 61, 65, 77, 79, 81, 86, 93, 94, 95, 104, 104, 106, 108, 113, 124, 126, 134, 135, 136, 155, 157, 165, 165, 173, 177, 188, 194, 196, 197, 263, 263, 266, 279, 328, 338, 338, 344, 358, 365, 368, 371, 381, 390, 392, 393, 505, 506, 507, 511, 527, 536, 540, 541, 585, 587, 589, 592, 626, 631, 632, 642, 960, 960, 960, 961, 991, 992, 1010, 1011, 1026, 1034, 1038, 1055, 1071, 1076, 1083, 1100]}, "(0, ζ, 0)": {"ζ = 0": [0, 0, 0, 37, 55, 58, 59, 60, 68, 70, 72, 74, 74, 81, 83, 88, 93, 100, 103, 107, 109, 118, 128, 130, 138, 146, 152, 155, 163, 179, 180, 191, 196, 206, 213, 217, 259, 260, 265, 275, 334, 337, 342, 342, 356, 358, 360, 364, 391, 398, 405, 406, 502, 507, 508, 510, 528, 536, 536, 539, 577, 579, 580, 583, 625, 632, 638, 653, 959, 959, 961, 963, 988, 1001, 1012, 1012, 1024, 1027, 1029, 1035, 1051, 1083, 1090, 1106], "ζ = 1/4*": [14, 19, 33, 38, 53, 54, 55, 56, 63, 70, 72, 74, 80, 83, 88, 92, 96, 98, 107, 107, 111, 118, 125, 129, 136, 139, 152, 154, 167, 178, 180, 189, 197, 202, 216, 217, 259, 259, 267, 274, 334, 337, 342, 342, 356, 357, 361, 363, 392, 397, 406, 406, 503, 506, 508, 510, 529, 534, 536, 539, 577, 579, 581, 583, 626, 629, 642, 652, 959, 959, 962, 963, 990, 999, 1012, 1012, 1024, 1027, 1030, 1033, 1055, 1075, 1096, 1105], "ζ = 1/2": [26, 26, 38, 38, 52, 52, 56, 56, 68, 68, 72, 72, 83, 83, 88, 88, 102, 102, 110, 110, 115, 115, 124, 124, 132, 132, 152, 152, 174, 174, 183, 183, 199, 199, 217, 217, 259, 259, 271, 271, 336, 336, 342, 342, 357, 357, 362, 362, 394, 394, 406, 406, 504, 504, 509, 509, 531, 531, 538, 538, 578, 578, 582, 582, 627, 627, 647, 647, 959, 959, 963, 963, 995, 995, 1012, 1012, 1025, 1025, 1031, 1031, 1064, 1064, 1102, 1102]}, "(0, 0, ζ)": {"ζ = 0": [0, 0, 0, 37, 55, 57, 59, 60, 68, 68, 70, 74, 74, 81, 81, 88, 93, 100, 103, 107, 109, 125, 128, 135, 138, 150, 152, 153, 163, 178, 179, 180, 191, 197, 207, 213, 260, 261, 264, 275, 334, 337, 340, 356, 358, 360, 364, 368, 389, 391, 398, 406, 502, 506, 508, 510, 530, 531, 536, 536, 576, 580, 582, 583, 625, 638, 650, 653, 959, 959, 961, 963, 988, 995, 1010, 1012, 1012, 1024, 1029, 1035, 1074, 1083, 1084, 1108], "ζ = 1/4*": [19, 26, 39, 46, 53, 56, 58, 58, 70, 73, 76, 80, 81, 84, 84, 89, 93, 96, 106, 111, 113, 115, 126, 128, 143, 145, 151, 152, 167, 172, 177, 180, 187, 194, 202, 210, 259, 260, 266, 274, 338, 338, 343, 356, 358, 359, 363, 365, 389, 391, 398, 405, 503, 506, 507, 509, 530, 531, 537, 538, 576, 579, 583, 583, 627, 636, 650, 653, 959, 960, 961, 962, 989, 993, 1010, 1011, 1012, 1021, 1028, 1028, 1078, 1082, 1091, 1106], "ζ = 1/2": [33, 33, 46, 46, 50, 50, 68, 68, 78, 78, 80, 80, 85, 85, 88, 88, 95, 95, 109, 109, 115, 115, 126, 126, 143, 143, 150, 150, 158, 158, 180, 180, 189, 189, 203, 203, 258, 258, 270, 270, 338, 338, 354, 354, 358, 358, 360, 360, 390, 390, 401, 401, 505, 505, 508, 508, 530, 530, 538, 538, 578, 578, 583, 583, 632, 632, 652, 652, 960, 960, 961, 961, 990, 990, 1010, 1010, 1016, 1016, 1025, 1025, 1082, 1082, 1100, 1100]}}, "density_of_states": {"bin_width_cm-1": 100, "percent_of_modes": [20, 21, 7, 14, 0, 14, 5, 0, 0, 7, 11, 1]}, "mean_frequency_cm-1": 415, "mean_frequency_by_element_cm-1": {"Ag": 83, "Zn": 187, "P": 630, "O": 501}, "debye_temperature_of_the_mean_frequency_K": 796, "widest_gap_cm-1": 306, "branch_groups": [{"branches": 36, "range_cm-1": [0, 217], "kinetic_energy_percent": {"O": 35, "Ag": 33, "Zn": 26}}, {"branches": 4, "range_cm-1": [258, 302], "kinetic_energy_percent": {"O": 51, "Zn": 23, "P": 23}}, {"branches": 8, "range_cm-1": [328, 371], "kinetic_energy_percent": {"O": 80, "Zn": 11}}, {"branches": 4, "range_cm-1": [381, 406], "kinetic_energy_percent": {"O": 77, "Zn": 15}}, {"branches": 4, "range_cm-1": [502, 511], "kinetic_energy_percent": {"O": 81, "P": 17}}, {"branches": 4, "range_cm-1": [527, 543], "kinetic_energy_percent": {"O": 84, "P": 14}}, {"branches": 4, "range_cm-1": [576, 596], "kinetic_energy_percent": {"O": 77, "P": 20}}, {"branches": 4, "range_cm-1": [625, 653], "kinetic_energy_percent": {"O": 78, "P": 19}}, {"branches": 4, "range_cm-1": [959, 963], "kinetic_energy_percent": {"O": 99}}, {"branches": 12, "range_cm-1": [988, 1109], "kinetic_energy_percent": {"O": 60, "P": 40}}], "zero_point_energy_meV_per_atom": 77.1, "vibrational_free_energy_meV_per_atom": {"50 K": 77, "100 K": 74, "200 K": 60, "298 K": 40, "600 K": -56, "1000 K": -236}, "vibrational_entropy_J_per_K_mol_atoms": {"50 K": 3.2, "100 K": 8.3, "200 K": 16.6, "298 K": 23.0, "600 K": 37.1, "1000 K": 48.9}, "isochoric_heat_capacity_J_per_K_mol_atoms": {"50 K": 5.3, "100 K": 9.5, "200 K": 14.6, "298 K": 17.7, "600 K": 22.1, "1000 K": 23.8}, "isochoric_specific_heat_at_298_K_J_per_g_K": 0.462, "mean_on_site_force_constant_N_per_m": {"Ag": 60, "Zn": 188, "P": 976, "O": 337}, "rms_displacement_along_one_axis_at_298_K_Å": {"Ag": 0.137, "Zn": 0.103, "P": 0.095, "O": 0.127}, "rms_displacement_along_one_axis_at_0_K_Å": {"Ag": 0.049, "Zn": 0.045, "P": 0.043, "O": 0.064}, "rms_displacement_by_axis_at_298_K_Å": {"Ag": {"a": 0.149, "b": 0.144, "c": 0.137}, "Zn": {"a": 0.109, "b": 0.101, "c": 0.102}, "P": {"a": 0.098, "b": 0.094, "c": 0.098}, "O": {"a": 0.132, "b": 0.131, "c": 0.128}}}, "ground_state": {"method": "r²SCAN", "program": "dft", "energy_above_hull_meV_per_atom": 0, "magnetic_order": "none"}, "notes_on_the_results": {"notes": ["The zone's boundary is listed only where a wave doubles the cell. The softest mode there has 49% of its kinetic energy on Ag, 21% on O and 21% on Zn, and moves the atoms mostly along a. Ag moves furthest.", "The remaining notes are on the crystal's structure and ground state.", "An estimate puts this formula's other structure higher. It rests on a stored DFT result in the DFT code's r²SCAN+rVV10, shifted by a fit to the scale of the DFT code's r²SCAN. Only the shift depends on a structure that a learned potential relaxed."]}, "run_times": {"this_property": ["r²SCAN single point, 274 runs: from 13 s (28 atoms, 96 k-points) to 4.5 min (112 atoms, 24 k-points) on 16 vCPUs, summing to 6.2 h.", "r²SCAN DFPT permittivity and Born charges with their ground state (28 atoms, 54 k-points, further k-points of its own for the field's response): 83 s on 16 vCPUs (AMD EPYC).", "phonopy, phonon spectrum and thermal properties from given force constants (28 atoms): 7 s on 4 vCPUs (AMD EPYC).", "phonopy, phonon density of states from given force constants (28 atoms): 3 s on 4 vCPUs (AMD EPYC).", "phonopy, phonon dispersion from given force constants (28 atoms): 2 s on 4 vCPUs (AMD EPYC).", "Together these used 99 vCPU-hours."]}}